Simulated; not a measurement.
{"formula": "C3H6IN3S2", "space_group": "C2/c", "property": "relaxed structure and formation energy", "method": {"name": "r²SCAN+rVV10", "program": "dft", "known_error": "On molecular and organic crystals with hydrogen in our tests, none with a Hubbard U, it put 14 formation energies 0.1 eV per atom below their measured enthalpies, and made volumes 5% too small, on average. Its competing phases and elements may have used any of our builds. Put on one zero, their energies agreed within 0.13 meV per atom in nine of ten, but about one magnetic run in fifty ended in another state."}, "notes": ["The values with spin–orbit coupling rest on a further run, with no atom moved. All the others leave it out.", "The hull is built from a list of measured and predicted phases of these elements, in the same method. Most of those were relaxed by a learned potential and then loosely by DFT, which in a few left the potential's cell as it was.", "The formation energy leaves out zero-point energy, which matters with so much hydrogen, and in our tests those of compounds rich in N–H bonds lay 0.06 to 0.19 eV per atom below their measured enthalpies.", "The cohesive energy is relative to free atoms, and not to free molecules.", "An organic compound can lie far above the hull and still keep, since its bonds change only over high barriers.", "The groups are judged by their atoms' distances, and leave out bonds to metals.", "A label such as C1 counts that element's sites, in the structure's order.", "The formation energy is relative to graphite, H₂ molecules, N₂ molecules, orthorhombic S₈ and solid I₂.", "Our list of phases has no other structure of this formula, so none was compared.", "In a crystal of molecules, the gap in r²SCAN+rVV10 was typically 35 to 45% narrower than by G₀W₀ in our tests.", "With spin–orbit coupling a gap in r²SCAN+rVV10 is usually too narrow, so it needn't be nearer the real one than the gap without."], "values": {"formation_energy_eV_per_atom": -0.14, "energy_above_hull_meV_per_atom": 139, "cohesive_energy_eV_per_atom": 4.08, "band_gap_eV": 2.73, "gap_is_direct": false, "least_direct_gap_eV": 2.75, "density_g_per_cm3": 2.3, "volume_Å3_per_atom": 13.25, "magnetic_order": "none", "formation_energy_with_spin_orbit_eV_per_atom": -0.138, "band_gap_with_spin_orbit_eV": 2.57, "least_direct_gap_with_spin_orbit_eV": 2.6, "covalent_groups_of_non_metals_per_formula_unit": {"C3H6N3S2": 1}, "dimensions_of_bonding": 0, "is_polar": false, "nearest_neighbours_Å": {"H–N": 1.02, "C–H": 1.09, "C–N": 1.32, "C–S": 1.75, "H–I": 2.57}, "neighbours": {"C1 and C3": "2 N at 1.32 to 1.33 Å (117 to 118° apart) and 1 S at 1.75 Å", "C2": "2 H at 1.09 Å (110° apart) and 2 S at 1.80 Å (S–C–S 113°)", "H1, H2 and H5": "1 N at 1.02 Å, facing 1 I at 2.57 to 2.71 Å (N–H···I 153 to 172°)", "H3 and H6": "1 C at 1.09 Å", "H4": "1 N at 1.02 Å, facing 1 N at 2.69 Å (N–H···N 114°)", "N1 and N2": "2 H at 1.02 Å (119 to 120° apart) and 1 C at 1.32 Å", "N3": "2 C at 1.33 Å (125° apart)", "S1 and S2": "2 C at 1.75 to 1.80 Å (98° apart)", "I1": "4 H (2 at 2.65 and 2 at 2.71 Å)", "I2": "2 H at 2.57 Å (126° apart)"}, "lowest_mixture_of_other_formulas": [{"formula": "NH4I", "space_group": "P4/nmm", "share_of_atoms": 0.4, "formation_energy_eV_per_atom": -0.499, "structure_is_from": "the Materials Project"}, {"formula": "(NH4)2S5", "space_group": "P2_1/c", "share_of_atoms": 0.25, "formation_energy_eV_per_atom": -0.3, "structure_is_from": "the Materials Project"}, {"formula": "C", "share_of_atoms": 0.2}, {"formula": "N2", "space_group": "P4_2/mnm", "share_of_atoms": 0.1, "formation_energy_eV_per_atom": -0.047, "structure_is_from": "the Materials Project"}, {"formula": "S", "share_of_atoms": 0.05}], "energy_above_that_mixture_meV_per_atom": 139}, "measured": ["Measured at 150 K: a = 11.050 Å, b = 18.964 Å, c = 8.131 Å and β = 108.87° (Lynch and McClenaghan, Acta Crystallographica E, 2000; COD 2200031). The relaxed volume is 1.4% smaller. In the measured cell, the relaxed fractional coordinates put every atom but H within 0.03 Å of its measured place, and every H within 0.30 Å. A measured place of H is often rough, above all where it was found with X-rays, which hardly see H and put it too near the atom that it is bonded to.", "Measured: volume 13.44 Å³/atom (150 K, diffraction)."], "structure": {"cell": {"a": 10.979, "b": 18.893, "c": 8.125, "beta": 109.31}, "sites": [["C", "8f", 0.1733, 0.0936, 0.3504], ["C", "8f", 0.1864, 0.2205, 0.2078], ["C", "8f", 0.2014, 0.4005, 0.835], ["H", "8f", 0.0853, 0.0676, 0.5282], ["H", "8f", 0.0909, 0.4165, 0.9919], ["H", "8f", 0.1026, 0.2096, 0.0931], ["H", "8f", 0.1295, -0.0032, 0.4183], ["H", "8f", 0.1298, 0.4922, 0.8945], ["H", "8f", 0.1964, 0.2775, 0.2298], ["N", "8f", 0.1247, 0.0496, 0.4385], ["N", "8f", 0.1379, 0.4389, 0.916], ["N", "8f", 0.2242, 0.0655, 0.2384], ["S", "8f", 0.1647, 0.1833, 0.3999], ["S", "8f", 0.1691, 0.3098, 0.8278], ["I", "4e", 0, 0.3893, 0.25], ["I", "4e", 0, 0.8708, 0.25]], "relaxed_in": "r²SCAN+rVV10", "before_relaxation": {"source": "a measured one from the Crystallography Open Database", "space_group": "C2/c", "cell": {"a": 11.05, "b": 18.964, "c": 8.131, "beta": 108.87}, "sites": [["C", "8f", 0.1743, 0.0934, 0.35], ["C", "8f", 0.1858, 0.2201, 0.2073], ["C", "8f", 0.201, 0.4003, 0.8345], ["H", "8f", 0.085, 0.066, 0.512], ["H", "8f", 0.098, 0.42, 0.98], ["H", "8f", 0.1115, 0.2072, 0.1054], ["H", "8f", 0.129, 0.012, 0.424], ["H", "8f", 0.131, 0.482, 0.897], ["H", "8f", 0.1878, 0.2722, 0.2171], ["N", "8f", 0.1259, 0.0507, 0.4373], ["N", "8f", 0.1375, 0.438, 0.9149], ["N", "8f", 0.2252, 0.0653, 0.2383], ["S", "8f", 0.1651, 0.183, 0.3992], ["S", "8f", 0.1701, 0.3096, 0.8279], ["I", "4e", 0, 0.3901, 0.25], ["I", "4e", 0, 0.8722, 0.25]]}}, "notes_on_the_results": {"notes": ["DFT reaches this structure both by itself and after a learned potential has taken the relaxation's first steps. No distortion of lower symmetry was looked for, except any that an order of spins or orbitals brings, so the crystal may be unstable against one.", "The strongest bonds, judged by their lengths, form separate C₃H₆N₃S₂ groups and single I atoms, and the shortest contact between those is H–I at 2.57 Å. Between atoms other than H it is N–N at 3.18 Å.", "The relaxed crystal is itself among the listed phases, and the Materials Project or the COD lists a sample in its space group.", "No moments survive from a start with parallel spins.", "The band gap is indirect, from the zone-boundary point k = (0, 1, 0) to a point near k = (0.5, 0, 0.07). At their nearest, the two edges' k-points lie 0.29 Å⁻¹ apart. The least direct gap lies at the zone-boundary point k = (0, 1, 0). Here k is in the reciprocal axes of the conventional cell."]}, "run_times": {"relaxation_and_ground_state": ["The learned potential PET-MAD, first guess at the structure, which DFT may not use (60 atoms): 23 s on 4 vCPUs (Intel Xeon).", "r²SCAN+rVV10 single point, 3 runs (60 atoms, 12 k-points): from 10 s to 25 s (spin-polarised) on 16 vCPUs (Intel Xeon), summing to 59 s.", "r²SCAN+rVV10 relaxation, 5 runs (60 atoms): from 16 s (12 k-points, 2 steps) to 43 s (12 k-points, 11 steps) on 16 vCPUs (Intel Xeon), summing to 2.8 min.", "r²SCAN+rVV10 single point with band energies, 2 runs (60 atoms, 12 k-points): 23 s (bands at 45 k-points) and 23 s (bands at 22 k-points) on 16 vCPUs (Intel Xeon).", "r²SCAN+rVV10+SOC single point with band energies, 2 runs (60 atoms, 12 k-points): 40 s (bands at 9 k-points) and 74 s (with a search for the band edges over many further k-points) on 16 vCPUs (Intel Xeon).", "Together these used 1.7 vCPU-hours."]}}